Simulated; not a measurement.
{"material": "amorphous SiO₂/largely crystalline HfO₂ with an oxide layer of 75% Tb and 25% Mg", "family": "dipole layers between amorphous silica and largely crystalline hafnia", "design": {"dopant": "Tb", "codopant": "Mg", "share": 25}, "added_cations_1e14_per_cm2": {"Mg": 1.81, "Tb": 5.44}, "method": "Learned potentials made this structure. NEP89 quenched the two films, and PET-MAD relaxed them, and then, with every mass set to 25 u, melted the middle of the stack at 5000 K, held it at 3200 K for 4.5 ps, cooled it to 1400 K in 9 ps and then to 100 K, and relaxed it. r²SCAN in our DFT code at 500 eV (PAW, Γ point, dipole correction) then relaxed it for up to 12 steps, towards 0.12 eV/Å. Atoms tagged 0 stayed where the potentials put them, and those tagged 2 moved as one body. The undoped stacks' and crystalline oxides' values were calculated beforehand in our DFT code, with the same PAW files. A threshold shift is the vacuum step of a blank, which is the same stack with a layer of HfO₂, less this stack's. The learned potential is poor for open 4f shells, so it melted Y in place of Tb, and only the DFT relaxation tells the two apart. There Tb is trivalent, with its 4f electrons held in the core, so their levels are left out of the gap.", "check_against_measurements": "This method missed its check: for six elements, differences between mean shifts were 0.32 V off, where 0.25 was allowed and predicting no change gives 0.44. That supports a large change's direction, and not its size. The other quantities are unchecked. No measured shift was compared for Tb.", "limits": "There is no silicon channel, gate metal or fixed charge, and the layer was put at the interface by hand. The potentials have no explicit long-range electrostatics. PET-MAD's energies favour large dipoles more than r²SCAN's do, so it probably exaggerates differences between layers. The slab's free faces can set its gap. The melt's height is fixed by an assumed volume for each oxide, which the added thickness mostly repeats.", "note": "This is one small glass. Its step scatters from glass to glass by 0.6 to 1.2 V, depending on the layer, so only the mean of many is a prediction. A state's shares are as our DFT code divides it among the atoms, and another division would give other shares.", "caution": "Some of these results are doubtful; see the notes after them.", "zero_of_the_shifts": "The blank only adds HfO₂ to HfO₂, which should shift nothing, yet its vacuum step lies 0.26 ± 0.05 V from that of the stack with no layer, for an unknown cause. So the zero of these shifts is unsure by about that much, and those from the blank were mostly more negative than the measured ones.", "threshold_shift_of_all_cells_V": {"mean": -0.389, "standard_error": 0.071, "cells": 128, "mean_from_the_stack_with_no_layer": -0.124}, "r2SCAN": {"vacuum_step_hafnia_less_silica_eV": -1.371, "slab_gap_eV": 4.391, "highest_filled_state_shares": {"Si": 0.0, "O": 0.95, "Hf": 0.02, "Tb": 0.03, "Mg": 0.0}, "lowest_empty_state_shares": {"Si": 0.0, "O": 0.4, "Hf": 0.59, "Tb": 0.0, "Mg": 0.0}, "threshold_shift_V": 0.52, "largest_force_left_eV_per_angstrom": 0.166, "dopants": {"Mg": {"effective_coordination_number": 3.96, "oxygen_bond_angstrom": 1.984, "share_of_its_oxygens_on_Si": 0.5, "share_of_its_oxygens_on_Hf": 0.5}, "Tb": {"effective_coordination_number": 5.01, "oxygen_bond_angstrom": 2.287, "share_of_its_oxygens_on_Si": 0.5, "share_of_its_oxygens_on_Hf": 0.54}}, "Si_O_Si_bridges": 41, "oxygens_on_one_Si": 14, "O_O_bonds": 0}, "structure_from_the_learned_potentials": {"cell_angstrom": [10.5, 10.5, 29.0], "elements": "Si O Si O O O O O O Si O O O O Si Si O Si O Si O O O O Si O Si Si O O Si O O Si Si Si O O O Si O Si O O O Si Si Si Si O O O O O O O O O O O Si Si O O Si O O Si O O O O O O O Hf Hf O O Hf O O O Hf O O Hf O Hf O O Hf O Hf O O Hf Hf O O Hf O O Hf O O O O Hf Hf Hf O O O O O Hf O Hf O O O O O O O O Hf Hf O O O Hf Hf Hf O O O O O O Hf Hf O O O O O Tb Tb O Tb Tb Mg O O Tb Tb O O O Mg O", "tags": "0001010000110101000111100111100111110110010100100001100100011101111000111121211111212121212121111122121121212222111221222221121112212212122212221111111111111111111", "positions_angstrom": [[9.522, 5.212, 6.504], [1.116, 10.161, 7.715], [8.882, 2.516, 6.498], [9.783, 4.228, 18.277], [2.77, 6.05, 5.672], [9.389, 4.407, 10.073], [8.828, 3.955, 5.721], [6.67, 3.954, 9.07], [2.35, 8.626, 5.79], [1.227, 9.735, 6.125], [8.347, 8.803, 12.906], [10.315, 1.484, 17.881], [7.623, 1.512, 6.231], [4.395, 8.277, 10.194], [9.323, 7.994, 6.444], [3.244, 4.524, 9.252], [2.025, 3.406, 5.41], [4.542, 7.228, 8.955], [2.175, 1.933, 7.46], [2.194, 1.028, 11.554], [8.425, 0.918, 10.684], [0.099, 1.238, 9.194], [0.66, 4.836, 12.114], [5.944, 7.46, 8.136], [6.15, 8.318, 6.756], [3.619, 1.127, 12.318], [7.465, 5.353, 14.089], [9.804, 7.78, 9.589], [2.519, 0.702, 9.954], [8.635, 5.38, 7.872], [1.447, 2.0, 6.003], [8.495, 7.382, 10.479], [6.08, 2.169, 10.948], [5.349, 8.721, 11.426], [0.354, 5.077, 10.53], [1.395, 3.56, 12.881], [1.71, 0.561, 5.282], [4.159, 3.212, 9.615], [6.73, 6.713, 14.827], [3.375, 7.465, 6.24], [9.518, 6.581, 5.662], [6.963, 0.83, 11.385], [7.717, 8.217, 6.336], [4.228, 5.773, 9.609], [3.365, 7.484, 7.866], [2.111, 4.739, 6.386], [8.369, 4.76, 18.981], [8.258, 4.146, 8.847], [6.875, 0.624, 7.397], [3.033, 4.495, 7.681], [9.944, 7.774, 7.95], [6.221, 9.989, 10.872], [1.444, 2.442, 11.682], [5.924, 9.937, 6.849], [8.842, 2.826, 8.095], [9.937, 9.367, 9.934], [4.935, 7.755, 5.785], [0.576, 4.932, 6.884], [10.242, 9.147, 5.756], [1.406, 10.359, 12.428], [9.285, 0.28, 9.426], [5.684, 2.707, 9.456], [5.98, 1.523, 8.389], [0.38, 6.675, 10.125], [7.932, 7.468, 12.012], [0.44, 3.035, 14.052], [8.226, 6.083, 12.819], [1.67, 0.915, 8.613], [10.326, 1.927, 6.126], [8.086, 10.448, 8.242], [1.75, 4.502, 9.853], [2.907, 3.831, 13.527], [4.723, 9.08, 12.88], [10.385, 8.112, 15.032], [1.387, 4.577, 23.713], [1.308, 10.495, 18.449], [8.392, 6.022, 22.183], [7.103, 1.104, 17.734], [8.523, 0.943, 20.076], [10.052, 7.782, 19.447], [10.447, 6.767, 17.732], [1.387, 1.07, 20.084], [6.635, 2.186, 21.707], [10.051, 2.465, 19.648], [1.38, 2.133, 23.65], [2.77, 9.211, 17.766], [3.136, 3.429, 23.29], [1.302, 6.345, 20.041], [6.637, 3.436, 23.294], [2.284, 9.977, 15.253], [4.89, 9.827, 23.71], [3.286, 2.446, 19.54], [10.134, 7.429, 21.692], [3.028, 7.828, 19.552], [8.142, 3.411, 19.859], [7.87, 9.195, 15.955], [8.707, 0.094, 17.139], [3.785, 0.052, 16.384], [6.64, 10.156, 21.896], [8.393, 9.834, 23.708], [6.664, 1.809, 19.56], [3.14, 4.9, 21.898], [1.276, 8.907, 19.801], [6.336, 7.754, 19.539], [10.137, 10.155, 21.886], [3.224, 4.14, 18.429], [3.135, 2.179, 21.702], [4.968, 9.012, 15.868], [4.89, 0.77, 22.188], [10.14, 8.682, 23.276], [1.388, 0.767, 22.175], [10.129, 2.183, 21.696], [4.801, 1.008, 14.934], [5.335, 3.293, 19.201], [8.586, 6.076, 19.948], [8.388, 2.141, 23.659], [4.89, 6.018, 22.186], [1.313, 3.486, 19.709], [3.141, 8.681, 23.28], [6.65, 7.434, 21.701], [3.144, 7.427, 21.697], [3.142, 10.152, 21.889], [4.884, 4.579, 23.718], [5.738, 7.067, 17.7], [4.778, 8.842, 19.675], [1.39, 7.386, 23.645], [4.843, 1.038, 20.087], [1.387, 5.064, 18.375], [4.991, 6.959, 15.828], [8.4, 7.39, 23.658], [6.639, 4.906, 21.904], [8.159, 8.502, 19.025], [8.388, 0.774, 22.181], [1.389, 6.013, 22.179], [5.054, 5.04, 18.245], [4.883, 2.136, 23.663], [10.279, 9.345, 17.762], [4.895, 7.386, 23.656], [8.389, 4.584, 23.714], [10.139, 4.9, 21.894], [4.924, 6.188, 20.007], [6.645, 8.684, 23.286], [10.135, 3.43, 23.286], [1.391, 9.827, 23.7], [2.84, 6.619, 17.949], [6.326, 7.482, 11.77], [1.269, 4.552, 16.391], [9.383, 0.892, 15.428], [8.77, 7.188, 16.148], [10.131, 9.909, 13.889], [6.862, 0.979, 12.988], [5.013, 2.559, 13.323], [10.017, 3.3, 15.876], [3.148, 10.054, 13.46], [2.926, 1.303, 17.847], [6.436, 4.186, 13.741], [6.432, 9.769, 14.343], [1.656, 7.859, 16.289], [8.639, 5.023, 15.207], [4.658, 4.99, 16.254], [3.13, 6.842, 15.082], [2.874, 4.838, 15.271], [7.178, 4.993, 17.965]]}, "structure_after_r2SCAN": {"cell_angstrom": [10.5, 10.5, 29.0], "elements": "Si O Si O O O O O O Si O O O O Si Si O Si O Si O O O O Si O Si Si O O Si O O Si Si Si O O O Si O Si O O O Si Si Si Si O O O O O O O O O O O Si Si O O Si O O Si O O O O O O O Hf Hf O O Hf O O O Hf O O Hf O Hf O O Hf O Hf O O Hf Hf O O Hf O O Hf O O O O Hf Hf Hf O O O O O Hf O Hf O O O O O O O O Hf Hf O O O Hf Hf Hf O O O O O O Hf Hf O O O O O Tb Tb O Tb Tb Mg O O Tb Tb O O O Mg O", "tags": "0001010000110101000111100111100111110110010100100001100100011101111000111121211111212121212121111122121121212222111221222221121112212212122212221111111111111111111", "positions_angstrom": [[9.522, 5.212, 6.504], [1.116, 10.161, 7.715], [8.882, 2.516, 6.498], [9.528, 3.985, 17.698], [2.77, 6.05, 5.672], [9.369, 4.38, 10.067], [8.828, 3.955, 5.721], [6.67, 3.954, 9.07], [2.35, 8.626, 5.79], [1.227, 9.735, 6.125], [8.275, 8.75, 12.738], [10.082, 1.221, 17.29], [7.623, 1.512, 6.231], [4.374, 8.31, 10.161], [9.323, 7.994, 6.444], [3.236, 4.541, 9.256], [2.025, 3.406, 5.41], [4.542, 7.228, 8.955], [2.175, 1.933, 7.46], [2.317, 0.865, 11.373], [8.476, 0.901, 10.68], [0.119, 1.234, 9.199], [0.531, 4.544, 12.118], [5.944, 7.46, 8.136], [6.15, 8.318, 6.756], [3.721, 0.998, 12.144], [7.476, 5.141, 13.581], [9.81, 7.781, 9.569], [2.65, 0.541, 9.8], [8.635, 5.38, 7.872], [1.447, 2.0, 6.003], [8.39, 7.444, 10.256], [6.068, 2.118, 10.881], [5.398, 8.697, 11.36], [0.312, 5.032, 10.565], [1.273, 3.172, 12.687], [1.71, 0.561, 5.282], [4.144, 3.22, 9.607], [6.767, 6.435, 14.379], [3.375, 7.465, 6.24], [9.518, 6.581, 5.662], [6.976, 0.812, 11.313], [7.717, 8.217, 6.336], [4.234, 5.776, 9.608], [3.365, 7.484, 7.866], [2.111, 4.739, 6.386], [8.062, 4.427, 18.353], [8.258, 4.146, 8.847], [6.875, 0.624, 7.397], [3.033, 4.495, 7.681], [9.944, 7.774, 7.95], [6.298, 9.94, 10.787], [1.526, 2.267, 11.358], [5.924, 9.937, 6.849], [8.842, 2.826, 8.095], [9.983, 9.364, 9.945], [4.935, 7.755, 5.785], [0.576, 4.932, 6.884], [10.242, 9.147, 5.756], [1.529, 10.222, 12.233], [9.306, 0.264, 9.408], [5.669, 2.717, 9.433], [5.98, 1.523, 8.389], [0.294, 6.659, 10.253], [7.89, 7.447, 11.802], [0.302, 2.273, 13.65], [8.373, 6.054, 12.513], [1.67, 0.915, 8.613], [10.326, 1.927, 6.126], [8.086, 10.448, 8.242], [1.75, 4.58, 9.881], [2.735, 3.509, 13.36], [4.878, 9.046, 12.84], [10.491, 8.206, 14.453], [1.11, 4.252, 23.079], [1.183, 10.245, 17.903], [8.115, 5.697, 21.549], [6.469, 0.501, 17.204], [8.252, 0.633, 19.27], [9.964, 7.542, 18.854], [10.307, 6.545, 17.101], [1.052, 0.83, 19.501], [6.358, 1.862, 21.073], [9.848, 2.228, 19.034], [1.103, 1.809, 23.016], [2.761, 9.012, 17.434], [2.858, 3.105, 22.655], [1.012, 6.063, 19.422], [6.36, 3.112, 22.659], [2.428, 9.931, 15.102], [4.613, 9.503, 23.075], [3.031, 2.305, 18.972], [9.856, 7.104, 21.058], [2.947, 7.559, 18.978], [7.915, 3.112, 19.305], [7.748, 8.682, 15.91], [8.392, -0.336, 17.096], [3.991, -0.1, 16.276], [6.363, 9.832, 21.262], [8.115, 9.509, 23.073], [6.328, 1.564, 18.943], [2.863, 4.576, 21.263], [1.142, 8.639, 19.28], [6.263, 7.456, 18.946], [9.859, 9.831, 21.252], [2.983, 3.914, 17.724], [2.857, 1.854, 21.068], [4.97, 8.796, 15.589], [4.613, 0.446, 21.553], [9.862, 8.358, 22.641], [1.11, 0.443, 21.541], [9.851, 1.858, 21.062], [4.843, 0.924, 14.795], [5.016, 3.072, 18.727], [8.149, 5.813, 19.248], [8.111, 1.816, 23.025], [4.613, 5.694, 21.552], [1.09, 3.271, 19.088], [2.864, 8.357, 22.646], [6.373, 7.11, 21.067], [2.866, 7.103, 21.063], [2.864, 9.828, 21.255], [4.607, 4.255, 23.083], [5.645, 6.71, 17.168], [4.713, 8.547, 19.138], [1.112, 7.061, 23.011], [4.56, 0.76, 19.466], [1.151, 4.855, 17.72], [5.014, 6.794, 15.239], [8.122, 7.066, 23.024], [6.362, 4.582, 21.27], [8.039, 8.403, 18.613], [8.11, 0.45, 21.547], [1.112, 5.689, 21.545], [4.829, 4.786, 17.621], [4.605, 1.812, 23.029], [10.177, 9.083, 17.293], [4.618, 7.062, 23.022], [8.112, 4.26, 23.08], [9.861, 4.576, 21.259], [4.628, 5.926, 19.394], [6.368, 8.359, 22.651], [9.858, 3.106, 22.651], [1.113, 9.503, 23.066], [2.64, 6.394, 17.346], [6.291, 7.364, 11.589], [0.998, 4.296, 15.764], [8.738, 0.474, 15.123], [8.942, 6.981, 15.33], [10.061, 10.059, 13.445], [6.913, 1.007, 12.894], [4.952, 2.489, 13.2], [9.757, 2.899, 15.426], [3.26, 9.976, 13.345], [2.706, 1.141, 17.383], [6.421, 4.097, 13.064], [6.622, 9.896, 14.375], [1.743, 7.836, 15.716], [8.599, 4.653, 14.665], [4.552, 4.799, 15.617], [3.124, 6.719, 14.516], [2.715, 4.749, 14.862], [6.871, 4.402, 17.313]]}, "notes_on_the_results": {"known_limit": "Where our DFT code holds a lanthanide's 4f shell in the core, it uses pslibrary's PAW files with an added f projector. That projector was set by agreement with VASP, so a repeat in VASP isn't wholly independent. "}, "run_times": ["melt and quench of 2 cells with the learned potential PET-MAD, 64 runs (163 atoms): 2,876 to 5,284 s each on 4 vCPUs (AMD EPYC, Intel Xeon).", "r²SCAN relaxation in our DFT code, 128 runs (163 atoms): 132 to 1,214 s each on 16 vCPUs (AMD EPYC, Intel Xeon).", "HSE06 single point in our DFT code, 4 runs (163 atoms): 536 to 1,090 s each on 16 vCPUs (AMD EPYC, Intel Xeon)."]}